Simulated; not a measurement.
{"formula": "Sc2CoB6", "space_group": "Pbam", "property": "orbital make-up of the electronic states", "method": {"name": "r²SCAN, with Löwdin's projections of the states", "program": "our DFT code", "known_error": "In our tests on 61 crystals, our DFT code and VASP agreed within 0.05 eV on a centre and 1 point on a share nine times in ten, but another choice of orbitals often changes a share by 10 to 60% of itself, and typically moves a centre by 0.1 eV, or by 0.3 for an early metal's d and 0.7 for a metal's p."}, "notes": ["Our DFT code projects the states on free atoms' orbitals, made orthogonal by Löwdin's method, and our own script averages over energy, so counts and shares are approximate.", "A shell's centre is the mean energy of the middle 80% of its filled states, over all its element's atoms, and its marks are the means around their 10% and 90% points. Its count includes its share of the bonds, so a formally empty shell has one too.", "Energies are from the Fermi level, and states are counted down to −12 eV, or −17 for Sc 3d and B 2p. A shell may have gaps between its marks, so its centre is a mean and needn't be a level. Weight in a distant band can pull a mark far out, and the centre too.", "Densities of states are of both spins, and are converged to about 5%, except beside narrow peaks and in dips. Those at the Fermi level are averaged over about 0.1 eV, so beside a steep edge they take in its tail.", "The rest of the states lies in shells that aren't named, such as most elements' outer s, or in no orbital, as between the atoms. Most metals' empty p shells aren't projected on, so their neighbours' counts and shares take in part of that weight.", "The d shell of Sc is wide enough to take in part of the neighbours' states, so its weight in the filled states and at the Fermi level can be too high.", "The remaining notes are on the crystal's structure and ground state.", "r²SCAN can give a metal moments that are too large, or that the real one lacks, and can choose the wrong order."], "values": {"filled_shells": {"Sc 3d": {"electrons_per_atom": 1.8, "centre_eV": -3.45, "lower_mark_eV": -8.7, "upper_mark_eV": -0.7}, "Co 3d": {"electrons_per_atom": 7.7, "centre_eV": -2.67, "lower_mark_eV": -5.0, "upper_mark_eV": -1.1}, "B 2p": {"electrons_per_atom": 2.6, "centre_eV": -4.64, "lower_mark_eV": -9.5, "upper_mark_eV": -1.8}}, "states_at_the_fermi_level_per_eV_per_atom": 0.24, "mean_states_per_eV_per_atom_in_ranges_from_the_fermi_level": {"−1.5 to 0 eV": 0.23, "−0.3 to 0 eV": 0.21, "0 to 0.3 eV": 0.29, "0 to 1.5 eV": 0.27}, "shares_at_the_fermi_level_percent": {"Sc 3d": 35, "B 2p": 32, "Co 3d": 29, "the rest": 4}, "states_at_the_fermi_level_per_eV_per_atom_of_its_element": {"Sc 3d": 0.37, "Co 3d": 0.62, "B 2p": 0.11}}, "structure": {"cell": {"a": 8.802, "b": 11.101, "c": 3.346}, "sites": [["Sc", "4g", 0.0559, 0.1291, 0], ["Sc", "4g", 0.1777, 0.4151, 0], ["Co", "4g", 0.1414, 0.6808, 0], ["B", "4h", 0.0166, 0.2885, 0.5], ["B", "4h", 0.0534, 0.5655, 0.5], ["B", "4h", 0.1031, 0.9724, 0.5], ["B", "4h", 0.1333, 0.8175, 0.5], ["B", "4h", 0.205, 0.2375, 0.5], ["B", "4h", 0.2504, 0.0808, 0.5]], "relaxed_in": "r²SCAN", "starting_structure": "a calculated one from the Open Quantum Materials Database"}, "ground_state": {"method": "r²SCAN", "program": "our DFT code", "energy_above_hull_meV_per_atom": 0, "magnetic_order": "ferromagnetic"}, "notes_on_the_results": {"notes": ["Within 1.5 eV of the Fermi level the density of states, per eV and atom and averaged over about 0.1 eV, is highest (0.49) at the lower end of that range. Within 1.5 eV of the Fermi level it is lowest (0.16) at −1.00 eV."]}, "run_times": {"this_property": ["Our DFT code, r²SCAN single point with density of states (36 atoms, 176 k-points, 960-point k-mesh for the density of states, spin-polarised): 3.9 min on 16 vCPUs (AMD EPYC)."]}}